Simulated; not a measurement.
{"property": "migration barrier of a dopant or an impurity", "host": "YF3", "host_structure": "orthorhombic", "guest": "Sn", "defect": "interstitial Sn", "charge": 0, "unpaired_electrons": 0, "choice_of_charge": "A rough first look in r²SCAN tried the charges +4, +2 and 0. This one was taken as the lowest of those over part of the gap. It needn't be the stable one at a given Fermi level.", "definition": "The highest point of the lowest path that was found on which the guest can travel without end in at least one direction, counted from the defect's lowest form (a form is a relaxed local minimum), at a fixed charge and spin. As for diffusion in equilibrium, the path needn't pass through that form, though a guest that starts there has to get out of it first. The guest may take a host atom's site while that atom stays beside it (within 3.3 Å for the lowest form, unless the path has a lower one, and about 4.6 Å on the way, or 0.3 Å more in the larger cell). It leaves out the energy to form the defect, and any trapping at others.", "method": "Plane-wave PAW DFT in our DFT code, on the host's r²SCAN lattice, with the supercell fixed and all atoms free. Forms were relaxed from many starts and joined by climbing-image elastic bands, in r²SCAN at 420 eV, in 64 sites with one mean-value k-point. The search then went on from its low forms and hops in 256 sites with the Γ point. In all it took 118 relaxations and 115 bands in r²SCAN. r²SCAN's barrier is from single points on the deciding structures, at 520 eV with one mean-value k-point. HSE06's adds to each of those the change from r²SCAN to HSE06 in the 64-site cell, where both relaxed the forms and the bands. HSE06 had no search of its own. The barrier has no spin polarisation. Single points at 420 eV, with the searches' k-points, then tested the lowest form and the highest saddle against r²SCAN's triplet and, if that lay under 2.5 eV above, against a start with opposite spins. Warnings about magnetism can come from those. There is no zero-point, thermal, spin–orbit or added dispersion term.", "known_errors": "Against measured barriers of interstitials, r²SCAN missed 13 in covalent semiconductors, mostly silicon, by 0.11 eV on average (at worst 0.75 too low); 5 of H, Li and He in TiO₂, SnO₂ and In₂O₃ by 0.42 eV on average (at worst 1.15 too low); and 10 loosely measured ones, most in nitrides, by 0.43 eV on average (at worst 1.15 too low). HSE06 did about as well. None was of a halogen or in HfO₂, ZrO₂ or Al₂O₃, and a measured barrier can include trapping or be along a harder direction. The search can miss a lower form or path. A second one, with other random starts and twice the effort, moved 3 of 97 barriers by over 0.1 eV. VASP, on the same structures, came within 0.02 eV of 18 r²SCAN barriers of closed-shell defects in hosts with a gap, on average, and 0.11 at worst.", "migration_barrier_eV": {"r2SCAN": 0.76, "HSE06": 0.82}, "r2SCAN_barrier_is_for_travel": "along [0 1 0]", "directions": {"about": "These are r²SCAN's as relaxed, and those by extent count from form A. Directions and planes are in the conventional cell, and stand for their equivalents, which together may span more dimensions than one path does. All but the lowest had a lighter search, and so are upper bounds.", "r2SCAN_barriers_by_extent_of_travel_eV": {"along [0 1 0]": 0.76, "in all three dimensions": 1.45}}, "path": {"about": "Structures and energies here are r²SCAN's as relaxed, before the final single points, and energies count from form A. A letter stands for all of a form's copies by symmetry, and a hop may be taken either way. Up to five of the lowest forms are listed, with those on the path. Other atoms than those named may lie well off their sites.", "forms": {"A": {"r2SCAN_energy_eV": 0.0, "is": "Sn between the sites, with a displaced F atom 3.2 Å from it. Nearest to the guest are 5 F at 2.26 to 2.63 Å."}, "B": {"r2SCAN_energy_eV": 0.59, "is": "Sn between the sites. Nearest to the guest are 3 F at 2.20 to 2.30 Å and 2 F at 2.65 to 2.69 Å."}, "C": {"r2SCAN_energy_eV": 0.63, "is": "Sn between the sites. Nearest to the guest are 4 F at 2.27 to 2.32 Å and 2 F at 2.64 Å."}, "D": {"r2SCAN_energy_eV": 0.64, "is": "Sn between the sites. Nearest to the guest are 3 F at 2.14 to 2.28 Å."}, "E": {"r2SCAN_energy_eV": 0.67, "is": "Sn 0.7 Å from a site of F, with a displaced F atom 2.1 Å from it. Nearest to the guest are 1 F at 2.13 Å and 2 F at 2.46 to 2.47 Å."}}, "hops": [{"hop": 1, "between": ["D", "B"], "largest_moves": "Sn by 1.3 Å and F by 1.0 Å", "r2SCAN_energies_along_it_eV": [0.64, 0.67, 0.69, 0.68, 0.62, 0.59]}, {"hop": 2, "between": ["B", "C"], "largest_moves": "F by 1.3 Å and Sn by 0.7 Å", "r2SCAN_energies_along_it_eV": [0.59, 0.65, 0.76, 0.69, 0.63], "is_the_highest": true}], "a_sequence_of_hops_that_repeats": [1, 1, 2, 2], "at_the_highest_saddle": "Nearest to the guest are 4 F at 2.25 to 2.36 Å and 2 F at 2.70 to 2.74 Å.", "r2SCAN_top_of_the_lowest_path_found_that_passes_through_A_as_relaxed_eV": 1.36}, "r2SCAN_as_relaxed_by_sites_in_the_supercell_eV": {"64": 0.65, "256": 0.76, "64, for the larger cell's form and saddle": 0.73}, "structures": {"about": "The cells are the host's r²SCAN ones. The atoms are those within 4.5 Å of the guest, in Å from it, as r²SCAN relaxed them. The saddle needn't lie beside the lowest form.", "space_group": "Pnma (62)", "conventional_cell_ang": [[6.374, 0.0, 0.0], [0.0, 6.862, 0.0], [0.0, 0.0, 4.377]], "supercell_ang": [[12.748, 0.0, -8.754], [-12.748, 0.0, -8.754], [0.0, 13.723, 8.754]], "lowest_form": ["Sn 0.00 0.00 0.00", "F -1.42 -0.66 -1.63", "F -2.18 0.97 0.14", "F 1.30 1.01 1.74", "F 2.34 -0.37 -0.82", "F -1.02 -0.23 2.41", "Y 0.58 2.29 -1.75", "Y 2.00 -2.45 -0.01", "Y -1.26 -2.47 1.64", "F -0.65 1.02 -3.01", "F 0.93 -2.38 -2.07", "F 0.19 3.33 0.25", "F 0.95 -2.40 2.30", "F -1.02 2.35 2.40", "F -2.28 -2.66 -0.62", "F 2.48 2.44 -0.76", "F -1.48 2.80 -1.64", "F -3.12 -1.15 1.38", "F 0.07 -3.68 0.24", "F 1.73 1.03 -3.12", "F 3.24 -1.13 1.43", "Y -2.93 1.06 2.19", "Y -2.90 1.02 -2.26", "Y -1.31 -2.49 -2.78", "Y 0.30 1.07 3.83", "Y 3.48 1.04 2.22", "F 2.22 -0.24 3.66", "F 0.03 -1.15 -4.14", "Y 3.65 0.94 -2.11", "F -4.24 -0.28 -0.88"], "highest_saddle": ["Sn 0.00 0.00 0.00", "F -0.77 -1.84 1.04", "F -1.70 0.13 -1.46", "F 0.40 2.14 -0.75", "F 2.32 -0.03 -0.43", "F -2.51 0.47 0.88", "F 1.27 0.69 2.32", "F 0.85 0.60 -2.73", "Y 0.95 -1.65 -2.21", "Y -1.03 1.84 2.24", "Y -2.64 -1.66 -0.20", "Y 2.37 2.03 0.53", "F -1.16 -0.27 3.03", "Y 0.70 -1.59 2.84", "F -1.12 -2.73 -1.58", "Y -0.98 2.02 -2.54", "F 2.02 -2.73 -0.43", "F 0.84 3.15 1.76", "F -2.19 3.06 0.61", "F 2.87 -1.52 2.01", "F 3.24 2.00 -1.66", "F 0.94 -3.66 1.83", "Y 3.94 -1.51 -0.05", "F -3.26 2.05 -1.80", "F 3.12 -1.52 -2.45", "F -0.34 -1.53 -3.99", "F -3.51 -1.68 1.93", "F 4.24 0.67 0.76", "F 0.95 3.30 -2.79", "F -1.19 -2.95 3.09", "F -2.33 -3.76 0.62", "F -4.44 -0.28 -0.46"]}, "warnings_in_any_run_including_those_set_aside": {"cutoff_below_recommended": "The cutoff of 420 eV is below the recommended 500 eV.", "changed_orbitals": "An atom's p, d or f electrons moved to other orbitals or atoms between two SCF runs.", "barrier_in_doubt": "The path is highest at an end point, so it has no barrier, to the accuracy of force_tolerance.", "neb_end_point": "The last end point is at least 0.040 eV higher than another geometry on the same side of the energy maximum, so the barrier from this end point is underestimated.", "lost_moment": "An atom or the cell lost its initial magnetic moment."}, "run_times": ["a first look at one charge, with several r²SCAN relaxations side by side, in our DFT code (65 atoms): 226 s on 16 vCPUs (AMD EPYC).", "a stretch of the search, which is many r²SCAN relaxations and elastic bands, in our DFT code, 3 runs (65 to 257 atoms): 961 to 6,071 s each on 16 vCPUs (AMD EPYC).", "r²SCAN single point, in our DFT code, 2 runs (65 atoms): 12 to 13 s each on 16 vCPUs (AMD EPYC).", "r²SCAN single point, at the higher cutoff and on the finer mesh, in our DFT code, 4 runs (257 atoms): 57 to 82 s each on 16 vCPUs (AMD EPYC).", "relaxations in r²SCAN and then in HSE06, in our DFT code (65 atoms): 68 s on 16 vCPUs (AMD EPYC).", "elastic bands in r²SCAN and then in HSE06, with their ends' relaxations, in our DFT code, 3 runs (65 atoms): 163 to 328 s each on 16 vCPUs (AMD EPYC).", "HSE06 single point, in our DFT code (65 atoms): 41 s on 16 vCPUs (AMD EPYC).", "r²SCAN single points that test a closed shell against spin-polarised states, in our DFT code (257 atoms): 320 s on 16 vCPUs (AMD EPYC).", "r²SCAN and HSE06 single points that test a closed shell against spin-polarised states, in our DFT code, 2 runs (65 atoms): 206 to 255 s each on 16 vCPUs (AMD EPYC)."]}